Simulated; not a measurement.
{"formula": "NiPtCu6", "space_group": "P4/mmm", "property": "plasma frequency and Fermi velocity", "method": {"name": "r²SCAN", "program": "The DFT code and BoltzTraP2 26.3.1", "known_error": "In our tests on 28 metals, its plasma frequencies missed the measured ones by 13% in the median and were mostly too high, most of all in the magnets Fe and FeSn, at 1.7 and 2.6 times the measured."}, "notes": ["BoltzTraP2 interpolated the bands from 500 irreducible k-points. The sums over the Fermi surface are at 300 K, without spin–orbit coupling. The plasma frequency is Drude's, unscreened. All electrons are taken to have one mean free path λ, which isn't calculated. Correlations that make electrons heavier are left out."], "structure": {"cell": {"a": 3.632, "c": 7.18}, "sites": [["Ni", "1a", 0, 0, 0], ["Pt", "1b", 0, 0, 0.5], ["Cu", "1c", 0.5, 0.5, 0], ["Cu", "1d", 0.5, 0.5, 0.5], ["Cu", "4i", 0, 0.5, 0.2386]], "relaxed_in": "r²SCAN", "starting_structure": "a calculated one from the Alexandria database"}, "values": {"plasma_frequency_eV": 6.1, "rms_fermi_velocity_1e5_m_per_s": 6.21, "resistivity_times_mean_free_path_1e-16_ohm_m2": 8.85, "lowest_plasma_frequency_eV": 6.08, "highest_plasma_frequency_eV": 6.13, "resistivity_times_mean_free_path_along_best_axis_1e-16_ohm_m2": 8.53, "resistivity_times_mean_free_path_along_worst_axis_1e-16_ohm_m2": 9.02}, "ground_state": {"method": "r²SCAN", "program": "dft", "energy_above_hull_meV_per_atom": 30, "magnetic_order": "none"}, "notes_on_the_results": {"notes": ["The plasma frequency is 6.08 eV in the ab plane and 6.13 along c, with a root mean square of 6.10. On their own k-mesh, these sums have 0.44 states per eV and atom at the Fermi level.", "The resistivity times λ is 9.02 × 10⁻¹⁶ Ω m² in the ab plane and 8.53 along c, with a harmonic mean of 8.85."]}, "run_times": {"this_property": ["r²SCAN single point with band energies, 2 runs (8 atoms, 486 k-points): 15 s (bands at 90 k-points) and 31 s (bands at 216 k-points) on 4 vCPUs (AMD EPYC).", "r²SCAN single point with band energies, 3 runs (8 atoms, 486 k-points): from 14 s to 16 s (both of those: bands at 320 k-points) on 16 vCPUs, summing to 45 s.", "BoltzTraP2, band interpolation and Boltzmann transport, 3 runs (8 atoms, 8 bands): from 15 s (500 irreducible k-points) to 29 s (90 irreducible k-points) on 4 vCPUs (AMD EPYC), summing to 68 s.", "Together these used 20 vCPU-minutes."]}}